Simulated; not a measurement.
{"material": "amorphous SiO₂/largely crystalline HfO₂ with an oxide layer of 75% Y and 25% Lu", "family": "dipole layers between amorphous silica and largely crystalline hafnia", "design": {"dopant": "Y", "codopant": "Lu", "share": 25}, "added_cations_1e14_per_cm2": {"Lu": 1.81, "Y": 5.44}, "method": "Learned potentials made this structure. NEP89 quenched the two films, and PET-MAD relaxed them, and then, with every mass set to 25 u, melted the middle of the stack at 5000 K, held it at 3200 K for 4.5 ps, cooled it to 1400 K in 9 ps and then to 100 K, and relaxed it. r²SCAN at 500 eV (PAW, Γ point, dipole correction) then relaxed it for up to 12 steps, towards 0.12 eV/Å. Atoms tagged 0 stayed where the potentials put them, and those tagged 2 moved as one body. The undoped stacks' and crystalline oxides' values were calculated beforehand in the DFT code, with the same PAW files. A threshold shift is the vacuum step of a blank, which is the same stack with a layer of HfO₂, less this stack's.", "check_against_measurements": "This method missed its check: for six elements, differences between mean shifts were 0.32 V off, where 0.25 was allowed and predicting no change gives 0.44. That supports a large change's direction, and not its size. The other quantities are unchecked. No measured shift was compared for Lu. Measured with Y alone, in other stacks: −0.14 V for 0.1 nm of its oxide, and −0.22 V for 0.7 nm (Zheng et al., IEEE Transactions on Electron Devices, 2022).", "limits": "There is no silicon channel, gate metal or fixed charge, and the layer was put at the interface by hand. The potentials have no explicit long-range electrostatics. PET-MAD's energies favour large dipoles more than r²SCAN's do, so it probably exaggerates differences between layers. The slab's free faces can set its gap. The melt's height is fixed by an assumed volume for each oxide, which the added thickness mostly repeats.", "note": "This is one small glass. Its step scatters from glass to glass by 0.6 to 1.2 V, depending on the layer, so only the mean of many is a prediction. A state's shares are as the DFT code divides it among the atoms, and another division would give other shares.", "zero_of_the_shifts": "The blank only adds HfO₂ to HfO₂, which should shift nothing, yet its vacuum step lies 0.26 ± 0.05 V from that of the stack with no layer, for an unknown cause. So the zero of these shifts is unsure by about that much, and those from the blank were mostly more negative than the measured ones.", "threshold_shift_of_all_cells_V": {"mean": -0.288, "standard_error": 0.077, "cells": 128, "mean_from_the_stack_with_no_layer": -0.024}, "r2SCAN": {"vacuum_step_hafnia_less_silica_eV": -1.656, "slab_gap_eV": 4.39, "highest_filled_state_shares": {"O": 0.95, "Si": 0.0, "Hf": 0.05, "Y": 0.0, "Lu": 0.0}, "lowest_empty_state_shares": {"O": 0.58, "Si": 0.04, "Hf": 0.08, "Y": 0.19, "Lu": 0.11}, "threshold_shift_V": -0.202, "largest_force_left_eV_per_angstrom": 0.039, "dopants": {"Lu": {"effective_coordination_number": 4.29, "oxygen_bond_angstrom": 2.162, "share_of_its_oxygens_on_Si": 0.62, "share_of_its_oxygens_on_Hf": 0.5}, "Y": {"effective_coordination_number": 5.32, "oxygen_bond_angstrom": 2.249, "share_of_its_oxygens_on_Si": 0.48, "share_of_its_oxygens_on_Hf": 0.7}}, "Si_O_Si_bridges": 40, "oxygens_on_one_Si": 16, "O_O_bonds": 0}, "structure_from_the_learned_potentials": {"cell_angstrom": [10.5, 10.5, 29.0], "elements": "O O Si O Si O O O O O Si Si O O O O O O O Si O O Si O O O O O Si O O O O Si O Si O Si O O Si O O O Si O O O Si O Si Si Si Si Si O O O O O O O O O Si Si Si Si O Si O Si Hf O O O Hf Hf O O O O O O Hf Hf O O O O O O O O O O O O O O O Hf Hf O O Hf Hf O O Hf Hf O O O Hf O O Hf Hf Hf O Hf O O O O O Hf O O Hf Hf O Hf O O O O Hf Hf O O Hf Hf O Y Y O O Y O Lu O O Y O Lu O Y O O Y O O", "tags": "00010011011110000011101100110101000001010110010010111111110011111000000011221221212122212111122122222211211112222122112211212112221121111212111211111111111111111111", "positions_angstrom": [[3.497, 2.172, 6.136], [4.709, 10.22, 8.464], [0.591, 2.062, 8.498], [7.44, 2.552, 9.228], [2.102, 1.363, 6.147], [1.678, 7.81, 5.039], [1.053, 2.091, 10.056], [3.171, 3.481, 11.06], [9.574, 1.588, 8.155], [8.685, 0.381, 10.399], [6.084, 3.4, 9.067], [9.61, 7.066, 11.776], [0.116, 6.257, 12.706], [1.025, 2.388, 5.481], [9.637, 4.157, 6.23], [4.038, 8.484, 5.691], [7.383, 0.137, 8.106], [5.687, 0.768, 6.296], [4.491, 8.601, 10.43], [4.4, 4.543, 11.333], [9.621, 6.385, 10.32], [10.448, 8.305, 8.772], [4.531, 10.328, 10.078], [9.937, 8.703, 11.581], [1.365, 6.654, 7.419], [8.922, 6.267, 7.85], [7.821, 8.078, 9.497], [2.255, 7.667, 9.703], [2.509, 8.99, 5.797], [10.027, 0.683, 12.646], [2.26, 10.498, 5.271], [1.848, 1.869, 12.543], [4.19, 7.248, 8.067], [8.236, 1.189, 8.974], [9.948, 6.637, 5.504], [6.011, 10.142, 7.438], [7.526, 5.428, 5.81], [3.818, 7.299, 9.662], [5.747, 3.474, 6.211], [7.032, 3.259, 15.385], [4.978, 2.168, 6.751], [7.883, 9.664, 12.766], [8.051, 7.048, 12.404], [4.911, 2.234, 8.394], [9.001, 5.64, 6.358], [5.874, 0.12, 10.85], [5.216, 6.1, 6.171], [1.629, 1.094, 7.695], [2.442, 0.232, 15.547], [0.963, 3.523, 7.858], [5.952, 2.816, 16.522], [9.16, 7.308, 9.057], [4.157, 8.011, 15.0], [2.376, 2.053, 11.02], [9.153, 10.135, 11.811], [4.159, 5.977, 10.514], [5.634, 3.85, 10.528], [2.922, 1.736, 15.387], [6.573, 4.87, 8.264], [2.074, 9.091, 7.349], [1.435, 10.399, 14.272], [3.27, 0.746, 10.544], [0.11, 2.235, 14.661], [5.698, 8.417, 14.47], [0.75, 1.232, 13.54], [6.244, 4.941, 6.657], [4.938, 7.596, 6.699], [1.471, 7.997, 8.345], [6.199, 8.6, 6.971], [1.042, 6.544, 5.82], [1.518, 5.007, 5.536], [0.704, 3.779, 6.256], [9.816, 8.874, 19.839], [8.107, 5.122, 20.344], [6.351, 6.498, 22.146], [9.851, 3.975, 21.956], [4.518, 1.143, 18.714], [8.1, 5.383, 22.438], [8.096, 9.262, 23.892], [6.371, 0.11, 18.484], [6.351, 3.974, 21.954], [10.169, 7.849, 17.75], [2.85, 6.498, 22.148], [9.836, 10.411, 18.487], [4.6, 5.384, 22.438], [1.099, 0.135, 22.424], [8.104, 6.823, 23.958], [8.092, 10.351, 20.313], [9.85, 1.255, 22.138], [1.055, 2.627, 20.014], [9.881, 2.457, 18.017], [2.92, 5.03, 18.204], [8.056, 7.903, 19.564], [4.598, 9.263, 23.896], [4.6, 6.822, 23.961], [1.121, 5.142, 20.131], [6.347, 9.226, 21.943], [4.598, 4.009, 23.907], [9.85, 6.501, 22.136], [4.598, 1.567, 23.953], [9.85, 9.229, 21.941], [6.351, 7.973, 23.529], [6.441, 4.072, 19.784], [6.296, 5.454, 18.26], [2.85, 9.224, 21.942], [7.908, 7.883, 14.288], [9.811, 3.901, 19.768], [8.265, 0.849, 16.516], [5.214, 1.37, 16.639], [1.099, 5.383, 22.437], [9.85, 7.971, 23.523], [1.101, 4.009, 23.909], [1.1, 1.567, 23.955], [3.664, 9.528, 15.691], [2.85, 7.972, 23.529], [2.849, 1.25, 22.137], [1.251, 5.53, 16.222], [4.536, 6.545, 18.385], [9.85, 2.717, 23.536], [6.35, 2.716, 23.534], [1.304, 0.188, 16.743], [1.139, 1.075, 18.694], [8.099, 4.009, 23.911], [9.742, 5.223, 18.216], [2.848, 3.974, 21.953], [5.876, 8.13, 17.913], [4.571, 7.816, 20.027], [4.598, 0.134, 22.422], [1.095, 6.822, 23.958], [6.35, 1.25, 22.14], [8.175, 1.179, 18.693], [2.844, 3.805, 19.832], [8.1, 1.567, 23.957], [2.767, 8.847, 19.854], [1.098, 10.318, 20.299], [2.936, 10.417, 18.579], [0.994, 7.76, 19.98], [1.098, 9.262, 23.895], [1.056, 6.331, 18.274], [8.1, 0.137, 22.423], [2.748, 7.605, 18.177], [4.583, 5.178, 20.226], [6.31, 9.001, 19.822], [2.85, 2.716, 23.532], [8.135, 2.65, 20.018], [8.024, 6.748, 17.625], [1.066, 6.835, 14.444], [4.68, 10.382, 20.332], [2.771, 2.398, 18.174], [6.696, 8.635, 11.155], [6.726, 2.837, 17.986], [5.71, 5.186, 14.762], [4.477, 6.723, 16.0], [4.803, 4.842, 12.865], [6.116, 9.823, 16.382], [4.774, 3.921, 16.241], [9.072, 2.692, 15.979], [9.857, 8.163, 14.663], [2.598, 3.667, 16.348], [7.89, 8.674, 16.218], [3.017, 7.593, 13.99], [9.888, 9.609, 16.336], [7.522, 6.178, 15.252], [4.693, 2.697, 19.892]]}, "structure_after_r2SCAN": {"cell_angstrom": [10.5, 10.5, 29.0], "elements": "O O Si O Si O O O O O Si Si O O O O O O O Si O O Si O O O O O Si O O O O Si O Si O Si O O Si O O O Si O O O Si O Si Si Si Si Si O O O O O O O O O Si Si Si Si O Si O Si Hf O O O Hf Hf O O O O O O Hf Hf O O O O O O O O O O O O O O O Hf Hf O O Hf Hf O O Hf Hf O O O Hf O O Hf Hf Hf O Hf O O O O O Hf O O Hf Hf O Hf O O O O Hf Hf O O Hf Hf O Y Y O O Y O Lu O O Y O Lu O Y O O Y O O", "tags": "00010011011110000011101100110101000001010110010010111111110011111000000011221221212122212111122122222211211112222122112211212112221121111212111211111111111111111111", "positions_angstrom": [[3.497, 2.172, 6.136], [4.709, 10.22, 8.464], [0.591, 2.062, 8.498], [7.439, 2.549, 9.233], [2.102, 1.363, 6.147], [1.678, 7.81, 5.039], [1.074, 2.121, 10.039], [3.2, 3.611, 10.904], [9.574, 1.588, 8.155], [8.727, 0.384, 10.345], [6.092, 3.403, 9.058], [9.636, 7.075, 11.723], [0.149, 6.324, 12.692], [1.025, 2.388, 5.481], [9.637, 4.157, 6.23], [4.038, 8.484, 5.691], [7.383, 0.137, 8.106], [5.687, 0.768, 6.296], [4.5, 8.672, 10.43], [4.439, 4.626, 11.267], [9.628, 6.362, 10.29], [10.448, 8.305, 8.772], [4.558, 10.384, 10.069], [10.002, 8.702, 11.505], [1.365, 6.654, 7.419], [8.922, 6.267, 7.85], [7.83, 8.087, 9.509], [2.265, 7.708, 9.707], [2.509, 8.99, 5.797], [10.253, 0.694, 12.441], [2.26, 10.498, 5.271], [1.972, 2.078, 12.459], [4.19, 7.248, 8.067], [8.236, 1.189, 8.974], [9.948, 6.637, 5.504], [6.011, 10.142, 7.438], [7.526, 5.428, 5.81], [3.835, 7.371, 9.654], [5.747, 3.474, 6.211], [7.175, 3.622, 15.075], [4.978, 2.168, 6.751], [8.027, 9.795, 12.698], [8.087, 7.124, 12.358], [4.911, 2.234, 8.394], [9.001, 5.64, 6.358], [5.908, 0.183, 10.83], [5.216, 6.1, 6.171], [1.629, 1.094, 7.695], [2.676, 0.551, 15.33], [0.963, 3.523, 7.858], [6.123, 3.182, 16.231], [9.161, 7.312, 9.045], [4.392, 8.354, 14.731], [2.444, 2.169, 10.922], [9.285, 10.166, 11.705], [4.223, 6.056, 10.478], [5.676, 3.886, 10.521], [3.058, 2.077, 15.127], [6.573, 4.87, 8.264], [2.074, 9.091, 7.349], [1.647, 10.567, 14.113], [3.322, 0.84, 10.511], [0.163, 2.29, 14.464], [5.938, 8.692, 14.202], [0.887, 1.34, 13.368], [6.244, 4.941, 6.657], [4.938, 7.596, 6.699], [1.471, 7.997, 8.345], [6.199, 8.6, 6.971], [1.042, 6.544, 5.82], [1.518, 5.007, 5.536], [0.704, 3.779, 6.256], [10.046, 9.298, 19.52], [8.319, 5.549, 20.012], [6.565, 6.92, 21.83], [10.065, 4.396, 21.64], [4.746, 1.575, 18.425], [8.315, 5.804, 22.122], [8.311, 9.683, 23.575], [6.58, 0.514, 18.177], [6.565, 4.395, 21.638], [10.39, 8.291, 17.507], [3.065, 6.919, 21.831], [10.041, 10.851, 18.176], [4.814, 5.805, 22.122], [1.313, 0.557, 22.107], [8.318, 7.244, 23.642], [8.305, 10.785, 20.003], [10.064, 1.676, 21.822], [1.262, 3.053, 19.708], [10.088, 2.879, 17.698], [3.116, 5.46, 17.902], [8.271, 8.34, 19.302], [4.812, 9.684, 23.579], [4.815, 7.244, 23.645], [1.336, 5.571, 19.829], [6.562, 9.647, 21.626], [4.813, 4.43, 23.591], [10.065, 6.922, 21.82], [4.813, 1.988, 23.636], [10.065, 9.65, 21.624], [6.566, 8.394, 23.212], [6.644, 4.488, 19.478], [6.495, 5.855, 17.97], [3.065, 9.645, 21.625], [8.154, 8.159, 14.175], [10.024, 4.315, 19.455], [8.406, 1.245, 16.233], [5.391, 1.744, 16.321], [1.314, 5.804, 22.12], [10.065, 8.392, 23.207], [1.315, 4.431, 23.592], [1.314, 1.988, 23.638], [3.925, 9.875, 15.427], [3.065, 8.393, 23.212], [3.064, 1.671, 21.82], [1.491, 5.944, 15.916], [4.748, 6.965, 18.076], [10.065, 3.138, 23.22], [6.564, 3.137, 23.218], [1.552, 0.501, 16.526], [1.351, 1.497, 18.399], [8.313, 4.43, 23.594], [9.983, 5.642, 17.913], [3.063, 4.395, 21.636], [6.088, 8.538, 17.613], [4.785, 8.235, 19.727], [4.813, 0.555, 22.106], [1.31, 7.243, 23.642], [6.564, 1.672, 21.824], [8.369, 1.586, 18.396], [3.058, 4.236, 19.523], [8.314, 1.988, 23.64], [2.992, 9.267, 19.549], [1.301, 10.733, 19.984], [3.174, 10.86, 18.31], [1.227, 8.181, 19.699], [1.313, 9.683, 23.578], [1.279, 6.761, 17.998], [8.314, 0.558, 22.106], [2.962, 8.041, 17.872], [4.781, 5.602, 19.918], [6.519, 9.414, 19.518], [3.064, 3.137, 23.216], [8.346, 3.077, 19.699], [8.255, 7.134, 17.412], [1.319, 7.22, 14.158], [4.915, 10.809, 20.028], [2.986, 2.829, 17.879], [6.719, 8.708, 11.164], [6.89, 3.215, 17.691], [5.93, 5.546, 14.54], [4.662, 7.077, 15.754], [4.807, 4.954, 12.802], [6.344, 10.224, 16.088], [4.965, 4.312, 16.008], [9.218, 3.084, 15.69], [10.094, 8.485, 14.476], [2.811, 4.078, 16.048], [8.123, 9.068, 16.001], [3.299, 7.945, 13.668], [10.104, 10.047, 16.039], [7.751, 6.49, 15.184], [4.901, 3.123, 19.604]]}, "run_times": ["melt and quench of 2 cells with the learned potential PET-MAD, 64 runs (164 atoms): 2,551 to 5,134 s each on 4 vCPUs (AMD EPYC, Intel Xeon).", "r²SCAN relaxation, 128 runs (164 atoms): 140 to 786 s each on 16 vCPUs (AMD EPYC, Intel Xeon).", "HSE06 single point, 4 runs (164 atoms): 558 to 772 s each on 16 vCPUs (AMD EPYC)."]}